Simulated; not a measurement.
{"formula": "Sc4CoPt", "space_group": "C2/c", "property": "Bader charges", "method": {"name": "r²SCAN, with Bader's analysis of the density", "program": "our DFT code", "known_error": "In our tests on over 100 crystals, our DFT code's and VASP's mean charges of an element differed by 0.01 e in the median, and by about 0.3 e at most, in perchlorates, where our DFT code's match a calculation with all the electrons."}, "notes": ["A Bader charge is not an oxidation state: in a salt it's usually smaller, and in an alloy it also counts how the atoms share the space.", "Our own script averages the atoms' charges, and gives any maximum of the density on a bond between two like atoms of a non-metal or metalloid to those atoms.", "Electrons between the atoms, as in an electride, count as an atom's unless the density has a maximum there.", "The values leave out spin–orbit coupling.", "The remaining notes are on the crystal's structure and ground state.", "r²SCAN puts the magnetic metals Cr, Fe and Co too low in energy beside many of their compounds, so one that has been made can seem unstable, most of all where that element is among its competing phases.", "r²SCAN can give a metal moments that are too large, or that the real one lacks, and can choose the wrong order."], "structure": {"cell": {"a": 8.156, "b": 12.113, "c": 5.611, "beta": 120.28}, "sites": [["Sc", "8f", 0.1229, 0.1742, 0.0917], ["Sc", "8f", 0.2052, 0.4352, 0.2914], ["Co", "4e", 0, 1.0004, 0.25], ["Pt", "4e", 0, 0.6376, 0.25]], "relaxed_in": "r²SCAN", "starting_structure": "a calculated one from the Alexandria database"}, "values": {"mean_charges_e": {"Sc": 1.34, "Co": -2.32, "Pt": -3.04}, "mean_basin_volumes_Å3": {"Sc": 13.7, "Co": 25.6, "Pt": 39.1}}, "ground_state": {"method": "r²SCAN", "program": "our DFT code", "energy_above_hull_meV_per_atom": 62, "magnetic_order": "antiferromagnetic"}, "run_times": {"this_property": ["Our DFT code, r²SCAN single point with Bader charges, 2 runs (24 atoms, 180 k-points, spin-polarised): 4.0 to 9.2 min each on 16 vCPUs (AMD EPYC)."]}}